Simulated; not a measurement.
{"formula": "HoTaO4", "space_group": "C2/c", "property": "point defect", "of": {"defect": "N on O's site", "site": ["O", "8f", 0.2442, 0.4687, 0.2133]}, "method": {"name": "r²SCAN supercell at one k-point, searched from several starting structures in PBEsol, relaxed in VASP, given its energies by single points in our DFT code, corrected for its size, and set against HSE06's band edges", "program": "VASP 6.6.1 for the supercells' structures, with our DFT code for their energies, our DFT code for the band edges and the permittivity, and pydefect 0.10.1 for the correction", "known_error": "Twenty-four acceptors' levels were 0.26 eV from measured ones on average, and mostly too deep; formation energies were 0.5 eV off for Schottky and Frenkel pairs, nearly all in halides, and a like calculation of neutral oxygen vacancies was 0.8 eV off. All those tests but the oxygen vacancies' had VASP's energies for the supercells, and not our DFT code's. The cells weren't relaxed again in our DFT code, which would usually change the energies only slightly. A capture's relaxation and emission peak are more sensitive to that."}, "notes": ["Only the nearest neighbours are listed, so longer bonds may be left out. In such a compound of Ta, HSE06's gap may be too wide as well as too narrow, and the levels' depths err with it. The edges' error also passes into the formation energies of charged states, and of those with a shallow or localised carrier.", "The remaining notes are on the crystal's structure and ground state.", "Ho is calculated as trivalent, with its 4f electrons held in the core, so their moment and levels are left out. Its PAW file is pslibrary's, regenerated with an added f projector that was set by agreement with VASP.", "The gap in r²SCAN is usually too narrow, but the 4f levels that are left out, above all Pr's and Tb's, can really lie inside a wide gap, and make the real one narrower still.", "The ground state's values with spin–orbit coupling are our DFT code's without it, plus the changes that VASP finds in r²SCAN, since our DFT code can't add it with our PAW files that hold 4f electrons in the core."], "caution": "Some of these results are doubtful; see the notes after them.", "values": {"host_band_gap_eV": 5.72, "stable_charges": null, "transition_levels": [{"charges": "+3/+2", "above_valence_band_eV": null, "below_conduction_band_eV": null}, {"charges": "+2/+1", "above_valence_band_eV": null, "below_conduction_band_eV": null}, {"charges": "+1/0", "above_valence_band_eV": null, "below_conduction_band_eV": null}, {"charges": "0/-1", "above_valence_band_eV": 1.87, "below_conduction_band_eV": 3.84}], "formation_energy_with_fermi_level_at_valence_band_top_eV": {"+3": null, "+2": null, "+1": null, "0": 2.5, "-1": 4.37}, "formation_energy_with_fermi_level_in_mid_gap_eV": 1.51, "growth_for_these_energies": {"favours_the_defect": "most", "chemical_potentials_from_elements_at_0_K_eV": {"N": -1.03, "O": -3.97}, "in_equilibrium_with": ["N₂ gas at 1000 K and 1 bar", "solid Ho₃TaO₇ (structure by analogy)", "solid TaN from the Materials Project"]}, "unpaired_electrons": {"+3": null, "+2": null, "+1": 0, "0": 1, "-1": 0}, "capture_of_a_carrier": {"charge_before": 0, "captures": "electron", "zero_phonon_line_eV": 3.84, "relaxation_energy_eV": 1.22, "mean_phonon_energy_meV": 52, "huang_rhys_factor": null, "classical_barrier_to_nonradiative_capture_eV": null, "emission_peak_if_radiative_eV": 2.62, "emission_width_at_300_K_eV": 0.68}}, "structure": {"cell": {"a": 6.963, "b": 10.901, "c": 5.048, "beta": 130.83}, "sites": [["Ho", "4e", 0, 0.1312, 0.25], ["Ta", "4e", 0, 0.6026, 0.25], ["O", "8f", 0.1587, 0.2894, 0.6604], ["O", "8f", 0.2442, 0.4687, 0.2133]], "relaxed_in": "r²SCAN", "starting_structure": "a calculated one from the Materials Project"}, "ground_state": {"method": "r²SCAN", "program": "our DFT code", "energy_above_hull_meV_per_atom": 0, "magnetic_order_without_4f_moments": "none"}, "notes_on_the_results": {"notes": ["Charges from +3 to −1 were calculated, in a supercell of 60 atoms whose images lie 9.8 Å apart. There, at one mean-value k-point, away from Γ, VASP relaxed 17 defect structures with PBEsol, and then, with r²SCAN, the best at each charge that the defect held. A relaxation stops, often at its first step in the second functional, once it is predicted to gain under 4 meV more in the first or 8 meV in the second, and that gain is counted. One that runs out of steps may have up to 50 meV left. The size correction (after Kumagai and Oba) uses a static permittivity of 13 to 29 by axis. Of two sites it is on the one that is lowest at a charge of −1, by 0.36 eV in PBEsol. Its other charges were started only there, and on another site its levels may differ.", "Aligned by the mean electrostatic potential, HSE06's valence-band top lies 0.71 eV below r²SCAN's, and its conduction-band bottom 0.37 eV above r²SCAN's, whose gap is 4.64 eV with the supercell's settings. These values leave out spin–orbit coupling, which narrows the ground state's gap by 0.04 eV. The 4f electrons of Ho are held in the core, so any band edge, level or trapping that they would bring is left out. Unless it is said below, a deep level stays put while those edges move, so its depth changes by that edge's shift.", "The formation energies and levels are from single points in our DFT code with r²SCAN, at the same k-point, on the structures that VASP relaxed: the perfect cell's and the defect's at charges of +3, +2, +1, 0 and −1. The elements' energies are our DFT code's too, as the chemical potentials are. The structures, the spins, the orbitals that decide which states count and the relaxation that follows a capture are VASP's. So are r²SCAN's own gap and band edges above, and the energy by which the perfect crystal traps a carrier, which therefore compares only roughly with the energies here. Our DFT code holds the 4f electrons of Ho in the core too, with an f projector that was set by agreement with VASP.", "At a charge of −1, it has 2 Ta at 1.93 to 2.16 Å and 2 Ho at 2.31 to 2.38 Å, where O had 2 Ta at 1.94 to 2.34 Å and 2 Ho at 2.32 to 2.43 Å. At a charge of 0, with one unpaired electron and 60% of the atoms' spin on one N, it has 2 Ta at 1.99 to 2.29 Å and 2 Ho at 2.41 to 2.50 Å, where O had 2 Ta at 1.94 to 2.34 Å and 2 Ho at 2.32 to 2.43 Å. At a charge of +2, with one unpaired electron and 64% of the atoms' spin on one N, it has 1 O at 1.40 Å, 1 Ta at 2.09 Å and 1 Ho at 2.38 Å, where O had 2 Ta at 1.94 to 2.34 Å and 2 Ho at 2.32 to 2.43 Å (of which 1 Ho is now 3.36 Å away and 1 Ta is now 3.09 Å away), and lies 1.2 Å off the site. At a charge of +3, it has 2 O at 1.47 Å and 1 Ho at 2.34 Å, where O had 2 Ta at 1.94 to 2.34 Å and 2 Ho at 2.32 to 2.43 Å (of which 1 Ho is now 3.43 Å away and 2 Ta are now 2.18 to 2.91 Å away), and lies 1.1 Å off the site, and one O atom has moved 1.1 Å towards the defect's site.", "At a charge of +1 it or the atoms near it can rearrange, but the best such structure that was found misses being stable by 0.25 eV where it comes nearest: it has 1 O at 1.52 Å, 2 Ta at 2.07 to 2.35 Å and 2 Ho at 2.39 to 2.45 Å, where O had 2 Ta at 1.94 to 2.34 Å and 2 Ho at 2.32 to 2.43 Å, and lies 0.3 Å off the site, and one O atom has moved 0.9 Å towards the defect's site.", "At a charge of 0 the defect can capture an electron from the conduction-band bottom, which frees 3.84 eV. The atoms then move, by 3.3 amu^½ Å in mass-weighted distance, and give 1.22 eV to phonons, so the emission peaks at 2.62 eV. Of that relaxation, 0.38 eV is the correction for the cell's size, mostly for the ions' polarisation beyond it. The motion and its forces are only those within the cell. By the forces that set off that motion, the phonons' mean energy is 52 meV. That makes the band 0.59 eV wide at half its height in the cold, and 0.68 eV at 300 K. The classical barrier to capture and the Huang–Rhys factor are too sensitive to the small forces that were left on the initial structure to be given. Any error in HSE06's gap passes into these energies. Stiff modes rule the phonons' mean energy, so a Huang–Rhys factor made from it would be a lower bound. The electron is taken from its band's edge, though by this method it first traps itself in this crystal, by 0.63 eV, which would lower the zero-phonon line by as much. In our tests in GaN, this method's emission peaks were 0.15 to 0.9 eV too low.", "The closed shell at a charge of +1 came out unstable beside a stable open one, from whose structure it wasn't started. So a lower form or spin of it may have been missed, and its energy and levels aren't settled.", "These numbers aren't settled, and are only for information. With the Fermi level at the valence-band top, the formation energy came out at 0.97 eV at a charge of +1.", "N₂ and O₂ are taken as no richer than at 1000 K and 1 bar, and all else is at 0 K. With the Fermi level near enough to the valence-band top, or less than 1.34 eV below the conduction-band bottom, its energy is below zero, so it would form until it had pushed the Fermi level back.", "Another form of this crystal is 3 meV per atom lower, so this one may be unstable to a distortion that this supercell can't hold.", "With two or more holes, this defect may have a lower structure than the search found, since the atoms around it can then bond or move in more ways than were tried. So the values that this is likeliest to change aren't given, and the others are for the structures that were found."]}, "run_times": {"this_property": ["Our DFT code, r²SCAN single point (12 atoms, 75 k-points): 6 s on 4 vCPUs (AMD EPYC 9R45).", "Our DFT code, r²SCAN single point, 6 runs (60 atoms, 1 k-point): from 7 s (charged cell) to 15 s (spin-polarised, charged cell) on 16 vCPUs (Intel Xeon), summing to 64 s.", "Our DFT code, HSE06 single point with band energies (12 atoms, 45 k-points, bands at 4 k-points): 52 s on 16 vCPUs (Intel Xeon).", "Our DFT code, r²SCAN single point with band energies (12 atoms, 147 k-points, bands at 4 k-points): 11 s on 4 vCPUs (Intel Xeon 6975P-C).", "Our DFT code, r²SCAN DFPT Γ-point phonons, permittivity and Born charges with their ground state (12 atoms, 75 k-points, 144-point k-mesh for the field's response in a reduced basis, 672-point k-mesh for the sum of the electric susceptibility): 11 min on 4 vCPUs (Intel Xeon 6975P-C).", "pydefect, finite-size charge corrections, 20 runs: 1 to 3 s each on 4 vCPUs (AMD EPYC), summing to 50 s.", "Its runs, timed or not, include those on the perfect crystal, and any on an element, but not those behind its hull of competing phases."]}}